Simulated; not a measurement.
{"formula": "FeSeS", "space_group": "P2/m", "property": "band gap", "method": {"name": "HSE06, without phonons or spin–orbit coupling, but for the values that name the coupling", "program": "dft", "known_error": "In our tests on eight compounds of Cr, Fe, Co or Ni without moments, HSE06's gap was always wider than the measured one, by 0.5 to 2.3 eV, about as much as it lay above plain r²SCAN's."}, "notes": ["If this gap lies between the filled and the empty d levels of Fe, HSE06 may overstate it, since in pyrite it sets such levels over 1 eV farther apart than GW does (Zhang and Jiang, 2021, Front. Chem. 9, 747972).", "HSE06's band edges were sought on its k-mesh, at points where the ground state's bands lie at or near their edges, and where its own levels pointed to a narrower gap. So a place that symmetry doesn't fix is usually taken from those bands, and is only rough.", "Coordinates of k are in the reciprocal axes of the conventional cell."], "structure": {"cell": {"a": 4.635, "b": 3.484, "c": 5.59, "beta": 92.2}, "sites": [["Fe", "1a", 0, 0, 0], ["Fe", "1h", 0.5, 0.5, 0.5], ["Se", "2m", 0.2133, 0, 0.6316], ["S", "2n", 0.2896, 0.5, 0.1278]], "relaxed_in": "r²SCAN", "starting_structure": "a calculated one from the Open Quantum Materials Database"}, "values": {"band_gap_eV": 1.45, "gap_type": "indirect", "valence_top_at": "near k = (0.39, 0, −0.08)", "conduction_bottom_at": "near k = (0.02, 0, −0.33)", "least_direct_gap_eV": 1.7, "least_direct_gap_at": "near k = (0.39, 0, −0.08)", "band_gap_with_spin_orbit_eV": 1.45}, "ground_state": {"method": "r²SCAN", "program": "dft", "energy_above_hull_meV_per_atom": 60, "band_gap_eV": 0.81, "magnetic_order": "none"}, "notes_on_the_results": {"notes": ["Spin–orbit coupling doesn't change the gap in r²SCAN on this structure, and so is taken not to change HSE06's.", "The remaining notes are on the crystal's structure and ground state.", "Another structure of this formula, one from Alexandria in space group P2_1/c, lies 34 meV per atom below the crystal."]}, "run_times": {"this_property": ["HSE06 single point with band energies (6 atoms, 160 k-points, bands at 9 k-points): 18 s on 16 vCPUs (Intel Xeon).", "r²SCAN+SOC single point with band energies (6 atoms, 160 k-points, with a search for the band edges over many further k-points): 8 s on 16 vCPUs (Intel Xeon).", "Together these used 6.9 vCPU-minutes.", "Of these, the runs added for a study of the band edges with spin–orbit coupling (methods run: r²SCAN+SOC) used 2.1 vCPU-minutes.", "A calculation may also rest on runs that weren't added for it."]}}